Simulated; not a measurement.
{"case": "Sb in place of Si at the interface of CoSi₂(111) on Si(111), type A", "method": "The results below are calculated by density functional theory, and not measured. Each follows the name of its functional. The learned potential PET-MAD relaxed 145 starting structures. From its lowest and displacements of the best, r²SCAN in our DFT code (PAW, 500 eV, Gaussian smearing of 0.1 eV) relaxed 14 to 0.02 eV/Å on a shifted 3×3 k-mesh, and gave the listed sites' values on 6×6. The slab has a dipole correction. Its two ends are held, at the distance that PET-MAD's relaxation or else the clean cell gave, unless r²SCAN's stress across it was over 0.3 GPa and so reset that. HSE06, also in our DFT code, ran on the whole cell at r²SCAN's structures. Its value is its difference from r²SCAN on 4×4, added to r²SCAN's. Taking that on 3×3 instead moves the energies and shifts that are given by up to 0.01 eV. For 5 of HSE06's sites our DFT code warned that a state with a gap or unpaired electrons might lie lower, which wasn't pursued. Band edges are the bulk crystal's in the same functional, placed in the cell by the potential at its atoms. For the lower density, only each region's lowest site, and any undistorted rival of a distorted one, were relaxed again by r²SCAN in a wider cell, with spin where they had it and values on 3×3. The meshes leave a change of under about 0.03 eV between the densities unresolved. A site has spin only where a moment is given. Nothing has spin–orbit coupling.", "check_against_measurements": "This method failed its check against measurements: r²SCAN missed 14 segregation and partition energies at silicides and germanides by 0.46 eV (root mean square), against 0.28 eV for guessing zero, though nearly all of those rest on one study each and about half weren't at equilibrium. Its shifts at the lowest site missed 22 measured changes in the effective barrier, mostly at unknown densities of dopant, by 0.26 eV, against 0.29 eV for guessing no change, and had the right sign for only 11 of the 15 that were 0.1 eV or more. No measurement tested the segregation energy from the semiconductor's interior, which site is lowest, the barriers themselves, or any value in HSE06 or at the lower density.", "numerical_checks": "In 24 cases at contacts, r²SCAN single points in VASP came within 0.08 eV of our DFT code's for one segregation energy each and any shift, and a finer k-mesh moved those by up to 0.04 eV. A longer search found no lower site for that energy but for a form of Se in Si that only a dense sheet can take. A slab thinner by a fifth moved four dopants' energies at one contact by up to 0.07 eV from the semiconductor's interior and 0.13 eV from the metal's.", "limits": "This is one ordered interface at 0 K, with one dopant atom in each cell. It has no steps, dislocations, vacancies, clusters or second phases, which can dominate a real sample, and nothing tests whether so much of the dopant would dissolve.", "interface": "Calculated figures here are r²SCAN's, unless another method is named. CoSi₂ (fluorite type, space group Fm-3m, with a = 5.32 Å before straining) is laid with its (111) face on Si(111), and its [1 0 −1] direction along the semiconductor's [1 0 −1]. The semiconductor has r²SCAN's own lattice, and the contact is strained to fit it, by +2.4% both along that direction and across it. That leaves it under a mean tension of 5.6 GPa, which a relaxed film lacks. That stress lowers a dopant's energy inside the contact by about 0.18 eV for each 5 Å³ that it adds, and does the opposite for one that shrinks the crystal. The Si ends in a plane of 4 Si. The next plane has 4 Si, and the one over it 4 Co. The bonds from the semiconductor to the contact, up to 1.2 times the sum of the covalent radii, are 4 Si–Si of 2.61 Å and 4 Si–Co of 2.33 Å. In type A the two crystals have the same orientation. Each Co atom at the interface has eight Si neighbours. The silicide has slid about 0.4 Å off the symmetric site, so the Si–Co bonds lean by 10°. The slab has 29 Å of the semiconductor under 16 Å of the contact. The contact's far face is held on the strained crystal's sites, and is bare. Hydrogen closes every bond of the semiconductor's far face. The learned potential PET-MAD searched over where each crystal ends and how the two lie, with single atoms of Co and Si added or removed, and r²SCAN relaxed 4 of its lowest structures. The lowest of those was taken. Short anneals with that potential then found no lower arrangement of the same atoms. The search may have missed a lower structure, and kept only abrupt ones, so any mixing or further reaction of the two crystals is left out. The structure wasn't compared with a measured one.", "definitions": "The segregation energy is that of the cell with Sb on the lowest site found at the interface, less that with it on the lowest found in one side's interior, both in place of Si. It is negative where the dopant prefers the interface, which reaches from about 4.5 Å under the boundary to 2.9 Å over it. The boundary is the height at which Si, below, meets CoSi₂. The energies in sites count from that lowest site at the interface. Every cell is neutral and has one dopant, so in an interior too the dopants form a sheet. Its carriers can pass to the other side, 1 to 2 nm away, so that reference isn't a bulk crystal's at a set Fermi level. The shift is the doped cell's barrier for electrons less the clean cell's, from the electrostatic potential at the deep atoms of each side, so that it includes any band bending in the first 1 to 2 nm. The barrier for holes changes by as much the other way. A barrier lies between the Fermi level and a band edge of bulk Si, and is negative where the Fermi level is in that band. Sb was also tried in place of Co or as an interstitial, with DFT only where the potential put that near the lowest. Sites that replace different atoms are compared at the chemical potentials that the crystals Si and CoSi₂ set.", "warnings": ["In r²SCAN the fit leaves CoSi₂ under a mean tension of 5.6 GPa, which can move a misfitting dopant's energy there by tenths of an eV from a relaxed film's.", "Some of these results are doubtful; see the notes after them."], "dopant_density_in_1e14_per_cm2": 1.95, "segregation_energy_eV": {"from the interior of Si": {"r2SCAN": -0.45, "HSE06": -0.55}, "from the interior of CoSi₂": {"r2SCAN": -0.73, "HSE06": -0.54}}, "electron_barrier_shift_eV": {"r2SCAN": -0.12, "HSE06": -0.11}, "lowest_site_at_the_interface": {"relaxed_in": "r2SCAN", "place": "the first atomic layer of Si", "sort": "in place of Si", "height_over_the_boundary_A": -1.2, "neighbours": "1 Co at 2.55 Å and 3 Si at 2.57 to 2.62 Å", "replaces_atom": 72}, "partition_energy_eV": {"inside CoSi₂ less inside Si": {"r2SCAN": 0.28, "HSE06": -0.01}}, "barriers_eV": {"r2SCAN": {"clean": {"for electrons": 0.26, "for holes": 0.51}, "doped": {"for electrons": 0.14, "for holes": 0.63}}, "HSE06": {"clean": {"for electrons": 0.3, "for holes": 0.86}, "doped": {"for electrons": 0.19, "for holes": 0.97}}}, "at_a_lower_density_in_r2SCAN": {"dopant_density_in_1e14_per_cm2": 0.65, "segregation_energy_eV": {"from the interior of Si": -0.34, "from the interior of CoSi₂": -0.71}, "electron_barrier_shift_eV": -0.06, "neighbours_at_the_interface": "1 Co at 2.55 Å and 4 Si at 2.58 to 2.84 Å"}, "sites": [{"relaxed_in": "r2SCAN", "place": "the interior of Si", "sort": "in place of Si", "height_over_the_boundary_A": -14.5, "neighbours": "4 Si at 2.55 to 2.57 Å", "replaces_atom": 36, "counts_as_the_interface": false, "energy_eV": {"r2SCAN": 0.45, "HSE06": 0.55}, "raises_the_upper_ends_levels_against_the_lowers_by_eV": {"r2SCAN": 0.31}}, {"relaxed_in": "r2SCAN", "place": "the sixth atomic layer of Si", "sort": "in place of Si", "height_over_the_boundary_A": -8.3, "neighbours": "4 Si at 2.55 to 2.57 Å", "replaces_atom": 40, "counts_as_the_interface": false, "energy_eV": {"r2SCAN": 0.36}, "raises_the_upper_ends_levels_against_the_lowers_by_eV": {"r2SCAN": 0.25}}, {"relaxed_in": "r2SCAN", "place": "the third atomic layer of Si", "sort": "in place of Si", "height_over_the_boundary_A": -4.3, "neighbours": "4 Si at 2.55 to 2.61 Å", "replaces_atom": 70, "counts_as_the_interface": true, "energy_eV": {"r2SCAN": 0.16, "HSE06": 0.25}, "electron_barrier_shift_eV": {"r2SCAN": -0.23, "HSE06": -0.24}}, {"relaxed_in": "r2SCAN", "place": "the second atomic layer of Si", "sort": "in place of Si", "height_over_the_boundary_A": -2.1, "neighbours": "5 Si at 2.56 to 3.04 Å", "replaces_atom": 71, "counts_as_the_interface": true, "energy_eV": {"r2SCAN": 0.03, "HSE06": 0.07}, "electron_barrier_shift_eV": {"r2SCAN": -0.15, "HSE06": -0.14}}, {"relaxed_in": "r2SCAN", "place": "the first atomic layer of Si", "sort": "in place of Si", "height_over_the_boundary_A": -1.2, "neighbours": "1 Co at 2.55 Å and 3 Si at 2.57 to 2.62 Å", "replaces_atom": 72, "counts_as_the_interface": true, "energy_eV": {"r2SCAN": 0.0, "HSE06": 0.0}, "electron_barrier_shift_eV": {"r2SCAN": -0.12, "HSE06": -0.11}}, {"relaxed_in": "r2SCAN", "place": "the interior of CoSi₂", "sort": "in place of Si", "height_over_the_boundary_A": 8.2, "neighbours": "4 Co at 2.41 to 2.42 Å and 6 Si at 2.77 to 2.81 Å", "replaces_atom": 115, "counts_as_the_interface": false, "energy_eV": {"r2SCAN": 0.73, "HSE06": 0.54}}], "change_in_an_electrons_potential_energy": {"about": "In r²SCAN, with the dopant on that lowest site: the median over the other atoms in slices of 4 Å, against the deep atoms of Si.", "height_over_the_boundary_A": [-30, -27, -22, -17, -14, -10, -6, -2, 2, 6, 10, 14, 17], "eV": [0.0, 0.0, 0.0, 0.0, 0.0, -0.01, -0.04, -0.02, 0.05, 0.1, 0.12, 0.12, 0.12]}, "structures": {"about": "Cartesian positions in Å, both relaxed in r²SCAN. The doped one has the lowest site at the interface, and began from PET-MAD's relaxed structure. Atoms count from 1.", "cell": [[7.6993, 0.0, 0.0], [-3.8496, 6.6678, 0.0], [0.0, 0.0, 61.8573]], "boundary_z": 38.2, "held_atoms": [1, 2, 8, 9, 15, 16, 22, 23, 29, 30, 31, 32, 120, 122, 123, 131, 133, 134, 142, 144, 145, 153, 155, 156], "clean": ["Si -1.918 3.330 7.995", "Si 0.006 4.441 8.755", "Si 0.004 4.441 11.109", "Si 1.928 5.553 11.896", "Si 1.926 5.554 14.252", "Si -3.850 6.665 15.038", "Si -3.852 6.666 17.396", "Si -3.843 6.663 7.995", "Si 1.931 1.107 8.755", "Si 1.929 1.107 11.109", "Si 3.853 2.219 11.896", "Si 3.850 2.220 14.252", "Si -1.925 3.331 15.038", "Si -1.927 3.332 17.396", "Si 1.931 3.330 7.995", "Si 3.856 4.441 8.755", "Si 3.854 4.441 11.109", "Si -1.921 5.553 11.896", "Si -1.924 5.554 14.252", "Si 0.000 6.665 15.038", "Si -0.002 6.666 17.395", "Si 0.006 6.663 7.995", "Si 5.781 1.107 8.755", "Si 5.779 1.108 11.109", "Si 0.003 2.219 11.896", "Si 0.001 2.220 14.252", "Si 1.925 3.331 15.038", "Si 1.923 3.332 17.396", "H -1.919 3.330 6.500", "H -3.844 6.664 6.500", "H 1.931 3.329 6.500", "H 0.006 6.664 6.500", "Si 1.922 1.110 18.181", "Si 1.919 1.111 20.539", "Si 3.844 2.222 21.325", "Si 3.841 2.223 23.682", "Si -1.934 3.335 24.468", "Si -1.936 3.336 26.825", "Si -0.011 4.447 27.611", "Si -0.012 4.449 29.969", "Si 1.912 5.561 30.754", "Si -0.003 4.444 18.182", "Si -0.005 4.444 20.539", "Si 1.919 5.556 21.325", "Si 1.917 5.557 23.682", "Si -3.859 6.669 24.468", "Si -3.860 6.670 26.825", "Si 1.913 1.113 27.611", "Si 1.912 1.115 29.969", "Si 3.837 2.227 30.754", "Si 5.771 1.110 18.181", "Si 5.769 1.111 20.539", "Si -0.006 2.222 21.325", "Si -0.008 2.223 23.682", "Si 1.916 3.335 24.468", "Si 1.914 3.336 26.825", "Si 3.838 4.447 27.611", "Si 3.837 4.449 29.969", "Si -1.938 5.561 30.754", "Si 3.847 4.444 18.182", "Si 3.844 4.444 20.539", "Si -1.931 5.556 21.325", "Si -1.933 5.557 23.682", "Si -0.009 6.669 24.468", "Si -0.011 6.669 26.825", "Si 5.763 1.113 27.611", "Si 5.762 1.115 29.969", "Si -0.013 2.227 30.754", "Si 1.914 5.564 33.113", "Si -0.011 0.008 33.895", "Si 3.776 6.631 36.254", "Si 1.899 1.107 37.165", "Si 0.305 0.221 39.043", "Si 3.839 2.230 33.113", "Si -1.936 3.342 33.895", "Si 5.701 3.297 36.254", "Si -0.026 4.441 37.165", "Si -1.620 3.554 39.043", "Si -1.935 5.564 33.113", "Si 3.839 0.008 33.895", "Si -0.073 6.630 36.254", "Si 5.748 1.107 37.165", "Si 4.155 0.220 39.043", "Si -0.010 2.230 33.113", "Si 1.914 3.342 33.895", "Si 1.852 3.297 36.254", "Si 3.823 4.441 37.165", "Si 2.230 3.554 39.043", "Co 4.144 4.660 39.467", "Si 4.146 4.662 41.868", "Si 0.280 2.428 40.339", "Co 2.226 5.775 42.581", "Si 2.256 5.758 44.889", "Si -1.622 3.551 43.322", "Co 6.068 1.326 39.467", "Si 6.071 1.328 41.868", "Si -1.645 5.762 40.339", "Co 4.151 2.441 42.581", "Si 4.181 2.424 44.889", "Si 0.303 0.217 43.322", "Co 0.294 4.660 39.467", "Si 0.297 4.662 41.868", "Si 4.129 2.428 40.339", "Co -1.624 5.775 42.581", "Si -1.594 5.758 44.889", "Si 2.228 3.551 43.322", "Co 2.219 1.326 39.467", "Si 2.221 1.328 41.868", "Si 2.205 5.762 40.339", "Co 0.301 2.441 42.581", "Si 0.331 2.424 44.889", "Si 4.153 0.217 43.322", "Co 4.182 0.200 45.617", "Si 4.180 0.199 47.913", "Si 4.183 4.644 46.325", "Co 2.259 1.308 48.629", "Si 2.256 1.310 50.935", "Si 2.263 5.751 49.333", "Co 0.334 2.420 51.631", "Si 0.346 2.414 53.923", "Si 4.185 0.196 52.371", "Co -1.579 3.525 54.640", "Si 2.271 1.302 55.357", "Co 2.257 3.534 45.617", "Si 2.255 3.533 47.913", "Si 6.108 1.310 46.325", "Co 0.334 4.642 48.629", "Si 0.331 4.644 50.935", "Si 4.188 2.417 49.333", "Co -1.591 5.754 51.631", "Si -1.578 5.748 53.923", "Si 2.261 3.529 52.371", "Co 0.346 0.191 54.640", "Si 0.346 4.636 55.357", "Co 0.332 0.200 45.617", "Si 0.330 0.199 47.913", "Si 0.334 4.644 46.325", "Co 6.109 1.308 48.629", "Si 6.106 1.310 50.935", "Si -1.587 5.751 49.333", "Co 4.183 2.420 51.631", "Si 4.196 2.414 53.923", "Si 0.336 0.195 52.371", "Co 2.271 3.525 54.640", "Si 6.120 1.302 55.357", "Co -1.593 3.534 45.617", "Si -1.595 3.533 47.913", "Si 2.259 1.310 46.325", "Co 4.184 4.642 48.629", "Si 4.181 4.644 50.935", "Si 0.338 2.417 49.333", "Co 2.259 5.754 51.631", "Si 2.271 5.748 53.923", "Si -1.589 3.529 52.371", "Co 4.196 0.191 54.640", "Si 4.196 4.636 55.357"], "doped": ["Si -1.918 3.330 7.868", "Si 0.006 4.441 8.627", "Si 0.006 4.443 10.981", "Si 1.930 5.555 11.767", "Si 1.930 5.557 14.123", "Si -3.845 6.669 14.909", "Si -3.846 6.671 17.266", "Si -3.843 6.663 7.868", "Si 1.931 1.107 8.627", "Si 1.931 1.109 10.981", "Si 3.855 2.221 11.768", "Si 3.855 2.224 14.124", "Si -1.920 3.335 14.910", "Si -1.921 3.337 17.267", "Si 1.931 3.330 7.868", "Si 3.856 4.441 8.627", "Si 3.856 4.443 10.981", "Si -1.919 5.555 11.768", "Si -1.920 5.557 14.124", "Si 0.005 6.669 14.909", "Si 0.005 6.671 17.266", "Si 0.006 6.663 7.868", "Si 5.781 1.107 8.627", "Si 5.780 1.110 10.981", "Si 0.006 2.221 11.768", "Si 0.005 2.224 14.124", "Si 1.930 3.336 14.909", "Si 1.929 3.338 17.266", "H -1.919 3.330 6.373", "H -3.844 6.664 6.373", "H 1.931 3.329 6.373", "H 0.006 6.664 6.373", "Si 1.929 1.115 18.050", "Si 1.928 1.118 20.406", "Si 3.851 2.229 21.194", "Si 3.850 2.231 23.551", "Si -1.923 3.344 24.327", "Si -1.923 3.347 26.680", "Si -0.005 4.455 27.477", "Si -0.007 4.457 29.832", "Si 1.926 5.573 30.570", "Si 0.004 4.449 18.053", "Si 0.004 4.452 20.410", "Si 1.927 5.564 21.198", "Si 1.927 5.566 23.556", "Si -3.847 6.679 24.340", "Si -3.847 6.682 26.699", "Si 1.926 1.125 27.492", "Si 1.927 1.128 29.854", "Si 3.854 2.242 30.637", "Si 5.778 1.115 18.053", "Si 5.777 1.117 20.410", "Si 0.004 2.229 21.193", "Si 0.004 2.231 23.550", "Si 1.926 3.343 24.341", "Si 1.926 3.345 26.700", "Si 3.856 4.456 27.475", "Si 3.861 4.457 29.831", "Si -1.923 5.572 30.640", "Si 3.853 4.449 18.053", "Si 3.852 4.452 20.410", "Si -1.922 5.565 21.194", "Si -1.923 5.568 23.550", "Si 0.001 6.679 24.341", "Si 0.000 6.682 26.700", "Si 5.776 1.131 27.476", "Si 5.778 1.138 29.832", "Si 0.001 2.241 30.641", "Si 1.927 5.577 32.909", "Si -0.024 0.008 33.746", "Si 3.651 6.578 36.086", "Sb 1.942 1.151 36.938", "Si 0.286 0.201 39.129", "Si 3.863 2.250 33.000", "Si -1.919 3.359 33.814", "Si 5.773 3.363 36.189", "Si 0.016 4.487 37.130", "Si -1.621 3.543 39.023", "Si -1.921 5.573 33.006", "Si 3.876 0.013 33.744", "Si 0.191 6.586 36.090", "Si 5.804 1.175 37.141", "Si 4.169 0.210 39.062", "Si -0.001 2.248 33.007", "Si 1.932 3.382 33.747", "Si 1.928 3.584 36.094", "Si 3.895 4.488 37.143", "Si 2.236 3.559 39.053", "Co 4.146 4.658 39.447", "Si 4.150 4.659 41.875", "Si 0.284 2.440 40.333", "Co 2.226 5.771 42.574", "Si 2.252 5.761 44.884", "Si -1.620 3.548 43.328", "Co 6.074 1.315 39.448", "Si 6.073 1.328 41.876", "Si -1.627 5.747 40.333", "Co 4.152 2.439 42.574", "Si 4.177 2.427 44.885", "Si 0.307 0.215 43.324", "Co 0.301 4.656 39.427", "Si 0.299 4.660 41.872", "Si 4.143 2.430 40.336", "Co -1.620 5.770 42.570", "Si -1.597 5.761 44.883", "Si 2.230 3.547 43.328", "Co 2.223 1.320 39.468", "Si 2.225 1.327 41.868", "Si 2.202 5.751 40.340", "Co 0.301 2.441 42.570", "Si 0.328 2.428 44.883", "Si 4.155 0.215 43.328", "Co 4.177 0.204 45.618", "Si 4.179 0.202 47.913", "Si 4.179 4.649 46.322", "Co 2.259 1.311 48.629", "Si 2.255 1.310 50.934", "Si 2.263 5.754 49.333", "Co 0.332 2.420 51.631", "Si 0.346 2.414 53.923", "Si 4.183 0.197 52.372", "Co -1.579 3.525 54.640", "Si 2.271 1.302 55.357", "Co 2.253 3.537 45.618", "Si 2.254 3.536 47.913", "Si 6.104 1.314 46.322", "Co 0.334 4.645 48.629", "Si 0.330 4.644 50.933", "Si 4.188 2.421 49.333", "Co -1.593 5.754 51.631", "Si -1.578 5.748 53.923", "Si 2.259 3.531 52.372", "Co 0.346 0.191 54.640", "Si 0.346 4.636 55.357", "Co 0.329 0.204 45.615", "Si 0.330 0.202 47.911", "Si 0.330 4.648 46.323", "Co 6.109 1.311 48.628", "Si 6.104 1.310 50.933", "Si -1.587 5.754 49.333", "Co 4.181 2.420 51.630", "Si 4.196 2.414 53.923", "Si 0.334 0.197 52.372", "Co 2.271 3.525 54.640", "Si 6.121 1.302 55.357", "Co -1.596 3.538 45.617", "Si -1.595 3.536 47.913", "Si 2.254 1.314 46.322", "Co 4.184 4.645 48.628", "Si 4.179 4.644 50.933", "Si 0.338 2.420 49.333", "Co 2.257 5.754 51.631", "Si 2.271 5.748 53.923", "Si -1.591 3.530 52.372", "Co 4.196 0.191 54.640", "Si 4.196 4.636 55.357"]}, "notes_on_the_results": {"warnings": ["On some of the other sites r²SCAN's Fermi level reaches a band edge, which limits their shifts."]}, "run_times": ["r²SCAN relaxation in our DFT code, 15 runs (156 atoms): 174 to 373 s each on 16 vCPUs (AMD EPYC).", "search of the dopant's sites with the learned potential PET-MAD (156 atoms): 405 s on 16 vCPUs (Intel Xeon).", "r²SCAN single point in our DFT code, 22 runs (156 atoms): 109 to 692 s each on 16 vCPUs (AMD EPYC, Intel Xeon).", "HSE06 single point in our DFT code, 12 runs (156 atoms): 197 to 476 s each on 32 vCPUs (AMD EPYC).", "r²SCAN relaxation in our DFT code, 4 runs (468 atoms): 674 to 879 s each on 32 vCPUs (AMD EPYC).", "r²SCAN single point in our DFT code, 3 runs (468 atoms): 375 to 866 s each on 32 vCPUs (AMD EPYC, Intel Xeon).", "run in our DFT code that needed a larger machine (468 atoms): 753 s on 32 vCPUs (AMD EPYC).", "r²SCAN single point in our DFT code (468 atoms): 555 s on 60 vCPUs (Intel Xeon).", "r²SCAN band edges of a bulk crystal in our DFT code, 2 runs (2 atoms): 5 s each on 16 vCPUs (AMD EPYC).", "HSE06 band edges of a bulk crystal in our DFT code (2 atoms): 7 s on 16 vCPUs (AMD EPYC)."]}